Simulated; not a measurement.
{"formula": "NpCuPO", "space_group": "P4/nmm", "property": "optical response and colour of a metal", "method": {"name": "r²SCAN", "program": "dft", "known_error": "In our tests on 21 metals, its reflectance near 633 nm missed the measured one by 4 percentage points in the median, but by 19 to 28 in copper, TiN and AuAl₂, and in an earlier test by 38 in VN."}, "notes": ["The spectrum is that of independent particles, without local fields or spin–orbit coupling. The free electrons' damping isn't calculated, but taken as 0.1 eV. The transitions between bands are smeared by 0.1 eV, and their lifetimes, which would smooth peaks and dips, are left out.", "A reflectance is a flat surface's at normal incidence, and the colour is that of its mirror reflection in daylight. They and ε are means over polarisations. The film is free-standing and has that mean ε, and the sunlight is AM1.5G. The sphere is far smaller than the wavelength, and a value for a range is a mean over photon energy.", "The remaining notes are on the crystal's structure and ground state.", "A partly filled 5f shell has several states in r²SCAN, and a calculation can end in one that is up to 0.1 eV per atom above the lowest, with another gap and another ranking of the magnetic orders. In our tests, r²SCAN's volumes for metals with moments on uranium, plutonium or americium ran from 6% too small to 15% too large.", "The ground state's moments on neptunium are the spins alone, without the orbital moments that spin–orbit coupling brings. The real moments on neptunium, and their order, may be quite different, and in many such metals they vanish.", "DFT can miss strong correlation in the 5f bands of neptunium, so the real states at the Fermi level may be quite different.", "r²SCAN can give a metal moments that are too large, or that the real one lacks, and can choose the wrong order."], "caution": "Some of these results are doubtful; see the notes after them.", "values": {"unscreened_plasma_energy_of_free_electrons_eV": null, "polarisation_of_plasmon_and_onset": "none, as they are those of the mean ε", "lowest_plasmon_eV": null, "interband_onset_eV": null, "reflectance_percent": {"450 nm": 33, "550 nm": 39, "633 nm": 44, "650 nm": 45}, "permittivity_at_633_nm": {"ε1": 2.5, "ε2": 14}, "interband_ε2": {"0.5 eV": 7.0, "0.75 eV": 22, "1 eV": 23, "1.25 eV": 26, "1.5 eV": 17, "2 eV": 13, "3 eV": 7.5, "5 eV": 9.2}, "colour_CIELAB": {"L*": 69, "a*": 1, "b*": 9, "C*": 9}, "sunlight_absorbed_by_an_opaque_piece_percent": 56, "daylight_through_a_10_nm_film_percent": 38, "width_of_hyperbolic_range_eV": null, "absorption_of_a_small_sphere_in_water_um2_per_um3": {"400 to 700 nm": 18, "700 to 1350 nm": 5.1}, "mean_interband_ε2_from_800_to_2500_nm": 20}, "structure": {"origin_choice": 2, "cell": {"a": 3.797, "c": 8.231}, "sites": [["Np", "2c", 0.25, 0.25, 0.3397], ["Cu", "2a", 0.75, 0.25, 0], ["P", "2c", 0.25, 0.25, 0.8283], ["O", "2b", 0.75, 0.25, 0.5]], "relaxed_in": "r²SCAN", "starting_structure": "a measured one from the Crystallography Open Database"}, "ground_state": {"method": "r²SCAN", "program": "dft", "energy_above_hull_meV_per_atom": 0, "magnetic_order": "antiferromagnetic"}, "notes_on_the_results": {"notes": ["In this method it is a semimetal, whose few free carriers depend on how the Fermi level is smeared. Their plasma energy comes out about 0.4 eV (0.4 across c and 0.3 along c), which is too rough to count as a value, and the plasmon gets none either.", "Up to 8 eV, the mean ε₂ of the transitions between bands has local peaks of 26 at 1.2 eV and 9.4 at 4.9 eV. It is already over 1 at 0.3 eV, the lowest energy that is looked at, so no onset is given.", "At 633 nm, depending on the polarisation, it reflects 43% across c and 47% along c, a contrast of 5 points by the unrounded values.", "Between 0.5 and 5 eV, a small sphere of it in water absorbs with its most prominent peak at 3.72 eV, where its cross-section for each volume is 28 μm² per μm³ and ε is 2.0 + 6.8i for the polarisation that absorbs most. The sphere's plasmon needs ε₁ near −3.5 and a small ε₂.", "From 6.77 eV to 7.03 eV, ε₁ is negative for one polarisation and positive for another. But to count as hyperbolic it has to be larger in size than ε₂ in both, and no such range is 0.05 eV wide. Within that stretch it comes nearest at 6.92 eV, where ε is 1.0 + 5.1i across c and −0.50 + 7.3i along c.", "r²SCAN puts the filled d bands of Cu too high, so any transitions from them begin too low, in a true metal by some tenths of an eV. These are the figures of the magnetic order that is given, and can change much with that order. The plasma energy and colour can be far off if the moments are false. Correlation, which makes the electrons of a narrow f band heavier, is left out, so the real plasma energies are probably lower. Its magnetic order, with its orbitals, has less symmetry than the structure, and so adds to any difference between polarisations. Domains, or warmth, would average that part out. r²SCAN misplaces the f levels of Np, so the transitions from or to them are unreliable.", "The order of its spins splits polarisations that the structure makes alike, so its contrast between polarisations and any hyperbolic range may owe something to that order, and aren't given as values.", "The remaining notes are on the crystal's structure and ground state.", "A distortion to a lower symmetry strains the crystal by up to 0.4% and shifts atoms by up to 0.02 Å, which is averaged out in the structure that is given.", "The ground state's bands, in r²SCAN, touch or overlap only slightly, and that functional can close a real gap."]}, "run_times": {"this_property": ["r²SCAN single point with independent-particle optics (8 atoms, 726 k-points, 61 empty bands, spin-polarised): 31 min on 16 vCPUs (AMD EPYC)."]}}